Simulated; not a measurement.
{"formula": "Cd3BeS4", "space_group": "P-43m", "property": "point defect", "of": {"defect": "Li on Cd's site"}, "method": {"name": "HSE06 supercell at one k-point, with the atoms held where r²SCAN left them after a search in PBEsol, and corrected for its size", "program": "VASP 6.6.1, with our DFT code for the band gap and the permittivities, and pydefect 0.10.1 for the correction", "known_error": "Only two deep acceptors' levels were checked, which were 0.06 and 0.13 eV deeper than measured; it binds localised holes less deeply than our study in r²SCAN, by up to 2 eV in the widest gaps."}, "notes": ["This Li has no valence electron left to give once the defect's charge is −1, so at +1 the further holes are on the host's atoms. Only the nearest neighbours are listed, so longer bonds may be left out.", "The remaining notes are on the crystal's structure and ground state.", "The gap in r²SCAN is typically 20 to 30% too narrow, by our tests."], "caution": "Some of these results are doubtful; see the notes after them.", "structure": {"cell": {"a": 5.616}, "sites": [["Cd", "3c", 0, 0.5, 0.5], ["Be", "1a", 0, 0, 0], ["S", "4e", 0.2216, 0.2216, 0.2216]], "relaxed_in": "r²SCAN", "starting_structure": "a calculated one from the Alexandria database"}, "values": {"host_band_gap_eV": 2.76, "stable_charges": null, "transition_levels": [{"charges": "+1/-1", "above_valence_band_eV": null, "below_conduction_band_eV": null}]}, "ground_state": {"method": "r²SCAN", "program": "our DFT code", "energy_above_hull_meV_per_atom": 51, "magnetic_order": "none"}, "notes_on_the_results": {"notes": ["Charges from +3 to −1 were calculated, in a supercell of 48 atoms whose images lie 9.7 Å apart. There, at one mean-value k-point, away from Γ, VASP relaxed 13 defect structures with PBEsol, and then, with r²SCAN, the best at each charge that the defect held. A relaxation stops, often at its first step in the second functional, once it is predicted to gain under 4 meV more in the first or 8 meV in the second, and that gain is counted. One that runs out of steps may have up to 50 meV left. The size correction (after Kumagai and Oba) uses a static permittivity of 9.0.", "VASP then ran HSE06 on three of the defect's structures and on the perfect cell, with the atoms held. Those are the states that were stable in r²SCAN or might become so, and the hybrid hasn't tested any other charge. The valence-band top is the perfect cell's highest level, moved by r²SCAN's step from its k-point to the true top, and the gap of 2.8 eV is HSE06's by our DFT code.", "As the Fermi level rises through the gap, the defect's charge seems to go from +1 to −1. (+1/−1) isn't settled: at a charge of 0, the study in r²SCAN, with self-interaction taken out, traps its hole, and the hybrid binds it less than that study does, and by under 0.6 eV if at all, on a structure from that study. Whatever that state's energy, the charges +1 and −1 cross 0.50 eV above the valence-band top and 2.26 eV below the conduction-band bottom, so the acceptor level is at least that deep. The charge of +1 may not be stable at all, since the state at a charge of 0 may lie lower.", "Counting from the valence-band top, the study from r²SCAN's energies, in the same gap, has (+1/0) unsettled at 0.26 eV; (0/−1) at 0.50 eV. That study's energy at a charge of 0 isn't plain r²SCAN's, whose self-interaction tends to spread a carrier. The trapped hole's energy is taken from its orbital, as calculated in the same structure without that carrier.", "At a charge of −1, it has 4 S at 2.45 Å, where Cd had 4 S at 2.54 Å. At a charge of +1, it has 4 S at 2.39 to 2.65 Å, where Cd had 4 S at 2.54 Å, and 2 S atoms have moved 0.7 to 0.8 Å off their sites, and two S have formed a bond of 2.11 Å.", "With self-interaction taken out, the study in r²SCAN traps a hole 0.50 eV from the valence-band top, at a charge of 0. Methods can differ by half an eV or more on such a carrier, even on one structure.", "These further numbers aren't settled. A state at a charge of 0 isn't counted, since a carrier is bound less than in r²SCAN with its self-interaction taken out. If it is counted, then by HSE06's own states, at +1, 0 and −1, the metastable (0/−1) lies 0.25 eV above the valence-band top.", "HSE06 often makes so wide a gap too narrow, by a few tenths of an eV or, in the widest, by over 2 eV, so levels may lie further from one edge or both than is given, and one just inside the true gap may be missed."]}, "run_times": {"this_property": ["Our DFT code, r²SCAN single point (8 atoms, 54 k-points): 6 s on 4 vCPUs (AMD EPYC).", "Our DFT code, HSE06 single point with band energies (8 atoms, 54 k-points, bands at 2 k-points): 23 s on 16 vCPUs (AMD EPYC).", "Our DFT code, r²SCAN single point with band energies (8 atoms, 5×5×5 k-mesh, bands at 4 k-points): 6 s on 4 vCPUs (AMD EPYC).", "Our DFT code, r²SCAN DFPT Γ-point phonons, permittivity and Born charges with their ground state (8 atoms, 5×5×5 k-mesh, further k-points of its own for the field's response): 24 s on 16 vCPUs (AMD EPYC).", "pydefect, finite-size charge corrections, 20 runs: 1 to 3 s each on 4 vCPUs (AMD EPYC), summing to 45 s.", "Its runs, timed or not, include those on the perfect crystal, and the semilocal search for the defect's structures."]}}